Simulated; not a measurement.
{"fragment": "Si2Cl6", "formula": "Si2Cl6", "covered_by": "iPr-amd*, 2 in the cell, or 1.3 a nm²", "abbreviations": {"iPr-amd": "N,N'-diisopropylacetamidinate, C8H17N2"}, "face": "CoSi(100)", "about": "Part of a network of reactions for the thermal atomic layer deposition of CoSi on itself. The slab was cut from the crystal at rev-vdW-DF2's lattice (a = 4.419 Å), and is 7.5 Å thick, with its lowest 50% of atoms held and Co and Si outermost. In rev-vdW-DF2 it had the lowest surface energy, by only 1 to 3%, of 29 endings of 6 low-index faces that aren't polar, each in its smallest cell, at chemical potentials midway between those of the film's equilibria with its two neighbouring solids. In rev-vdW-DF2's tests of this slab with Cl, CO and an adatom, a finer k-mesh than the energies' moved an energy of adsorption by up to 0.008 eV (0.5%), a wider cell (where the site was the same) by 0.005 eV (0.3%), and more held layers by 0.01 eV (0.7%), where the percentages are of those energies' mean size. The clean slab has no moment in rev-vdW-DF2, but r²SCAN+rVV10 has a magnetic state that is 20 meV an atom lower, which isn't used.", "method": "Plane-wave PAW DFT in our DFT code. rev-vdW-DF2 made the structures and vibrations, from starts that learned potentials proposed, and r²SCAN+rVV10, optB88-vdW and RPBE are single points on those structures. optB88-vdW is close kin to rev-vdW-DF2, so their agreement shows little. RPBE has no dispersion, so it binds large fragments too weakly, to the slab and to each other. A star marks what is adsorbed. Energies are electronic, with no zero-point energy unless they say so. PET-MAD ran with D3 dispersion. The slab is Co64Si64, with its lowest 64 atoms held, in a cell of 1.56 nm² by 27.5 Å, with a dipole correction. Its k-mesh is 2×2 shifted for structures and 2×2 shifted for energies, which are extrapolated from a Gaussian smearing of 0.2 eV. Each energy had a search for lower electronic states. rev-vdW-DF2's also tested for a magnet, and the other methods have spin only where it found one. In a bond or a structure the slab's atoms are marked (s) and the layer's (l), and z is from the slab's highest atom under the layer alone. Atoms count as bonded within 1.22 times the sum of their covalent radii plus 0.1 Å, and hollows of different stacking aren't told apart. Wavenumbers are with the slab held still, so by the reduced mass the stretch of a bond to one of its atoms is too low, by up to about half where that atom is much the lighter. The layer is held still too, so the stretch of a heavy atom's bond to one of its light atoms can be several times too low. The layer's copies are spectators, and whatever the equation names is added to them. Every structure has that same count, which stay whole on the slab but are arranged anew, and its energy is taken against the layer alone, as its own search arranged it, which needn't be the lowest way. What is added can squeeze the spectators into the rest of a small cell, which can cost more than on a wide face at this coverage. Only a metal atom that is added, bare or in a complex, may bond to spectators, and not if one of its ligands is their like. Any other bond to one counts as another species, and so as another step. Whether such a layer would form, or last at a process's temperature, isn't tested here.", "the_layer_alone_in_rev-vdW-DF2": {"copies_by_their_bonds": {"N to 1 Co; N to 1 Si": 2}}, "known_errors": ["Against 9 binding energies of H, O and small molecules on Ru, Rh and Ir, derived from measurements, the mean absolute error was 0.33 eV (29% of the mean size) in rev-vdW-DF2, 0.49 (43%) in r²SCAN+rVV10, 0.33 (29%) in optB88-vdW and 0.29 (25%) in RPBE. In rev-vdW-DF2, all of them were too strong. RPBE's error is mostly that of NH₃ and two alkanes, which it binds too weakly or not at all. In rev-vdW-DF2, 7 differences between them of over 0.2 eV (0.61 on average) were 25% off, and 100% had the right sign. So rev-vdW-DF2 missed our pass mark (0.2 eV and 25%, with differences under 50% off and 85% right in sign). Trends between faces are barely tested. No measured case had a halogen, a precursor or a large ligand, or was on Mo or a compound.", "That check is of clean faces. Among spectators only two values were checked, water's binding among O on Ru and CO's barrier to burning among O on Rh (with 0.44 of a layer, against the measured 0.5), and the mean absolute error was 0.18 eV (20% of the mean size) in rev-vdW-DF2, 0.33 (37%) in r²SCAN+rVV10, 0.18 (21%) in optB88-vdW and 0.27 (30%) in RPBE. These are too few for a pass.", "A lower arrangement may exist. A fragment that is no step's reactant has seldom had such a start.", "Of 161 random states and tops on covered faces, a search twice as long from another seed found one lower by over 0.1 eV for 29 (18%), by 1.12 eV at most, and only a higher one for 25. It found one for 1 of the 2 that had none.", "In 14 random cases with no spin in the narrower cells, VASP's r²SCAN+rVV10 gave the saddles' heights over their two ends within 0.008 eV of this program's on average (1.0% of their mean size), and 0.04 eV at worst."], "search": "The learned potential PET-MAD relaxed 56 starts, and then 32 changes to the lowest. The starts brought the free molecule down onto the layer or into a hole in it, or took its poses from the clean face, so a lower form may lie behind a barrier. Some were set aside, as it broke up (1 start). Another learned potential relaxed the lowest again. DFT relaxed 5 of the proposed structures.", "reaction": "Si2Cl6(g) → Si2Cl6*", "its_energy_eV": {"covered": {"rev-vdW-DF2": -1.35, "r²SCAN+rVV10": -1.52, "optB88-vdW": -1.56, "RPBE": 1.37, "range": "2.93 eV, 202% of their mean size (0.21 eV without RPBE)", "signs": "differ, but only by RPBE's"}, "clean": {"rev-vdW-DF2": -1.74, "r²SCAN+rVV10": -1.86, "optB88-vdW": -1.77, "RPBE": 0.14}}, "rise_from_the_clean_face_eV": {"rev-vdW-DF2": 0.39, "r²SCAN+rVV10": 0.34, "optB88-vdW": 0.22, "RPBE": 1.23, "range": "1.01 eV, 185% of their mean size (0.17 eV without RPBE)", "signs": "agree"}, "entrance": "PET-MAD pressed the molecule through the layer onto the slab and lifted it off in several ways, and DFT relaxed only the highest point of the lowest one or two, with the height of its centre held and springs that keep its bonds from stretching far, which can raise it. A point whose layer then moved by over 0.8 Å is passed over, so the easiest way in may be lower. It lay 7.4 Å from the slab, and at -0.19 eV against the free molecule in rev-vdW-DF2. So no clear barrier over the gas was seen, but the potential may hide one further in.", "in_rev-vdW-DF2": {"bonded": "Si to 1 Co; Cl to 1 Co (×2)", "bonded_on_the_clean_face": "Cl to 1 Co (×3); Si to 1 Co", "bonds_to_the_slab_Å": {"Si2–Co(s)": [2.28], "Cl3–Co(s)": [2.41], "Cl4–Co(s)": [2.24]}, "own_bonds_Å": {"Cl1–Si2": 2.13, "Si2–Cl3": 2.32, "Si2–Cl4": 2.37, "Si2–Si5": 2.4, "Si5–Cl6": 2.08, "Si5–Cl7": 2.07, "Si5–Cl8": 2.08}, "bader_charge_e": -0.8, "bader_charges_e": {"Cl1": -0.73, "Si2": 1.43, "Cl3": -0.62, "Cl4": -0.61, "Si5": 1.94, "Cl6": -0.73, "Cl7": -0.73, "Cl8": -0.74}, "work_function_eV": {"the_layer_alone": 3.44, "with_it": 4.27}, "wavenumbers_cm-1": "29 46 57 60 65 95 99 103 118 132 147 170 176 192 199 212 238 272 285 358 447 515 521 537", "to_the_nearest_spectators_Å": ["Cl1–H(l) 2.62", "Cl3–C(l) 3.16"], "structure_Å": "Cl1 0.00 0.00 3.09; Si2 -1.04 1.58 2.10; Cl3 0.70 3.11 2.28; Cl4 -2.94 0.17 1.92; Si5 -2.26 2.44 3.97; Cl6 -1.17 3.61 5.30; Cl7 -3.03 0.94 5.17; Cl8 -3.89 3.57 3.33; Co(s) -0.27 2.50 0.16; Co(s) -3.28 -0.52 -0.18; H(l) 2.61 0.22 3.18; C(l) 1.68 6.11 2.52"}, "notes": ["Some of the clean face's values are from a cell of another width."], "doubts": ["Some of these results are doubtful; see the notes after them."], "notes_on_the_results": {"doubts": ["In rev-vdW-DF2 2 of 5 starts of Si2Cl6* on the clean face didn't stay as they were. The lowest of those became SiCl2SiCl3* + Cl*, 0.03 eV above the given state, which may be short-lived."]}, "run_times": ["a search for a fragment's layers with the learned potential PET-MAD (236 atoms): 4,004 s on 16 vCPUs (AMD EPYC).", "anneals by molecular dynamics, and relaxations with a learned potential, and not DFT (182 atoms): 47 s on one shared H100.", "relaxations with a learned potential, and not DFT, 2 runs (182 to 190 atoms): 2 to 3 s each on one shared H100.", "rev-vdW-DF2 relaxation of a slab in our DFT code, 9 runs (182 to 190 atoms): 309 to 1,054 s each on 16 vCPUs (AMD EPYC, Intel Xeon).", "rev-vdW-DF2 single point on a slab in our DFT code, with a search for lower electronic states, 7 runs (182 to 190 atoms): 48 to 2,767 s each on 16 vCPUs (AMD EPYC).", "a search for a fragment's poses with the learned potential PET-MAD (136 atoms): 1,127 s on 16 vCPUs (AMD EPYC).", "a search for a fragment's poses among spectators with the learned potential PET-MAD (190 atoms): 2,032 s on 16 vCPUs (AMD EPYC).", "r²SCAN+rVV10 single point on a slab in our DFT code, with a search for lower electronic states, 4 runs (182 to 190 atoms): 370 to 545 s each on 16 vCPUs (AMD EPYC, Intel Xeon).", "optB88-vdW single point on a slab in our DFT code, with a search for lower electronic states, 4 runs (182 to 190 atoms): 57 to 87 s each on 16 vCPUs (AMD EPYC).", "RPBE single point on a slab in our DFT code, with a search for lower electronic states, 4 runs (182 to 190 atoms): 53 to 454 s each on 16 vCPUs (AMD EPYC, Intel Xeon).", "rev-vdW-DF2 force constants of an adsorbate by finite differences in our DFT code, 2 runs (190 atoms): 640 to 1,120 s each on 16 vCPUs (AMD EPYC, Intel Xeon).", "rev-vdW-DF2 relaxation with a molecule's height held in our DFT code, with the learned potential PET-MAD choosing the steps, 2 runs (190 atoms): 340 to 451 s each on 16 vCPUs (AMD EPYC)."]}